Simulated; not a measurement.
{"material": "amorphous Si₇₂Ti₁₆Al₁₂ oxide", "nominal_atomic_percent": {"Al": 4.08, "O": 65.99, "Si": 24.49, "Ti": 5.44}, "how_its_cells_were_made": "The learned potential PET-MAD-S 1.6 cooled 6 melts of about 100 atoms (starting temperature 3900 to 4500 K) at 86 to 98 K/ps, with its pressure corrected to DFT's, to 45% of their starting temperature, and then to 300 K in a few ps. VASP, in r²SCAN+rVV10 without spin, then relaxed each glass's atoms and volume at 0 K. Springs kept the hot anions from pairing. So fast a quench leaves more disorder than a real glass has, and the composition may really crystallise or unmix.", "cell": "Number 6 of 6. One cell's values scatter about the glass's.", "atoms_in_the_cell": {"Al": 4, "O": 66, "Si": 24, "Ti": 6}, "structure": {"method": "A learned potential's quench, last relaxed in r²SCAN+rVV10 by our DFT code.", "cubic_cell_side_angstrom": 11.337, "positions_angstrom": {"Al": [[8.86, 1.48, 1.88], [1.17, 4.16, 2.11], [3.89, 0.72, 0.55], [6.25, 2.15, 10.43]], "O": [[10.44, 7.68, 0.82], [4.86, 8.46, 2.84], [4.76, 1.92, 7.01], [7.52, 1.96, 2.88], [3.71, 10.66, 3.87], [9.67, 6.82, 3.09], [3.95, 0.3, 9.04], [5.26, 3.8, 5.1], [6.17, 7.26, 9.98], [9.64, 11.2, 9.42], [10.98, 8.55, 9.79], [4.44, 5.45, 10.74], [0.57, 3.19, 3.64], [1.37, 10.81, 8.75], [9.02, 1.56, 7.5], [5.62, 0.75, 0.1], [6.33, 10.43, 3.91], [4.11, 7.83, 0.31], [4.79, 2.74, 9.38], [0.1, 5.41, 1.76], [3.61, 9.85, 7.32], [10.49, 6.23, 8.69], [8.28, 0.54, 5.2], [1.62, 8.4, 0.39], [3.35, 1.82, 4.83], [8.78, 4.5, 7.1], [2.78, 4.56, 8.48], [11.28, 10.31, 0.2], [3.84, 1.53, 2.3], [7.08, 3.47, 11.21], [8.25, 10.43, 7.51], [8.55, 6.55, 5.44], [7.21, 7.56, 3.39], [2.36, 1.1, 11.14], [6.02, 8.65, 7.81], [3.57, 10.35, 0.85], [7.03, 9.8, 9.97], [8.11, 4.14, 4.5], [4.18, 2.92, 0.34], [9.0, 8.96, 4.73], [2.4, 2.13, 8.12], [9.39, 2.9, 1.06], [1.49, 3.67, 6.1], [10.54, 11.11, 6.14], [0.01, 1.68, 10.35], [6.77, 9.22, 1.3], [10.27, 1.04, 2.83], [1.53, 0.7, 3.32], [8.9, 5.46, 0.88], [10.41, 8.45, 7.27], [7.24, 1.13, 9.35], [0.2, 3.63, 8.26], [4.88, 8.79, 5.4], [5.51, 3.76, 2.47], [5.95, 10.9, 6.41], [10.58, 4.86, 5.24], [8.34, 0.2, 0.79], [9.26, 4.06, 10.02], [10.51, 2.27, 5.5], [1.8, 3.74, 10.87], [8.44, 7.87, 8.89], [2.86, 4.12, 2.35], [5.94, 1.53, 4.76], [6.09, 6.63, 1.23], [0.81, 2.47, 1.44], [3.19, 9.25, 9.8]], "Si": [[8.63, 7.5, 4.13], [0.35, 1.68, 2.85], [1.26, 2.24, 11.17], [4.92, 9.57, 3.99], [5.12, 9.54, 6.81], [4.72, 2.38, 5.5], [8.96, 4.99, 5.57], [0.13, 3.53, 5.23], [6.93, 8.42, 9.15], [3.09, 9.04, 0.07], [6.25, 7.95, 2.17], [8.6, 3.97, 0.18], [6.72, 0.12, 5.09], [3.96, 1.75, 8.37], [0.07, 8.69, 0.03], [9.58, 1.08, 6.06], [2.93, 10.38, 8.71], [4.12, 3.25, 1.91], [10.05, 7.77, 8.7], [5.23, 6.8, 11.2], [10.1, 6.29, 1.62], [1.71, 3.57, 7.73], [3.12, 0.79, 3.61], [8.41, 0.42, 8.52]], "Ti": [[6.69, 3.23, 3.79], [6.94, 10.67, 0.24], [9.97, 4.52, 8.5], [9.47, 9.66, 6.36], [3.51, 4.08, 10.16], [11.33, 11.23, 9.95]]}}, "density": {"method": "The volume that VASP's r²SCAN+rVV10 gave after the learned potential's quench.", "known_error": "It was 4% from the measured density (root mean square) in 45 oxide glasses and dense films.", "g_per_cm3": 2.42}, "thermal_conductivity": {"method": "Calculated by the harmonic theory of Allen and Feldman, in r²SCAN+rVV10 without spin, by our plane-wave PAW DFT code. That relaxed the cell's atoms again at its volume, to 0.003 eV/Å, and found its force constants by perturbation theory, at 500 eV and Γ. They were interpolated to 4×4×4 wavevectors, with the long-ranged forces of the Born charges. A mode's diffusivity sums its couplings to the others by the heat flux, and we gave that sum's delta function a Gaussian's standard deviation of 1.4 meV, which is four spacings of the lower half of the modes. The modes have Bose–Einstein statistics, and the structure is frozen at every temperature. Anharmonicity, the long free paths of sound waves, any electrons' heat and a film's interfaces are left out.", "known_error": "It usually reads low, and it failed its check on films. For about 55 bulk oxide glasses at room temperature, it gave a median 0.8 of the measured value, and 0.65 to 1.1 for eight in ten. About a quarter of those were measured as diffusivities, which we multiplied by our own heat capacities. For 19 oxide and nitride films the median was 0.8 too, but that range was 0.5 to 1.6, and it predicted the changes between one laboratory's films no better than assuming none. In–Zn and In–Ga–Zn oxides read 0.45 to 0.75, and no oxide of Hf or Zr could be checked. Other temperatures are nearly unchecked, and the cold values can be much lower still, as Si₃N₄'s was at 100 K.", "cautions": ["Some of these results are doubtful; see the notes after them."], "at_300_k_w_per_m_k": 0.856, "along_x_y_and_z_at_300_k_w_per_m_k": [0.89, 0.734, 0.945], "by_temperature_w_per_m_k": {"100 K": 0.443, "150 K": 0.605, "200 K": 0.716, "250 K": 0.796, "300 K": 0.856, "400 K": 0.939, "500 K": 0.991, "600 K": 1.02}, "notes_on_the_results": {"cautions": ["In this cell, some interpolated modes away from Γ are imaginary, and are left out."]}}, "dielectric_response": {"method": "Perturbation theory in r²SCAN+rVV10 by our DFT code, on a shifted 2×2×2 mesh, with the ions' part from the harmonic modes at Γ. One soft mode can dominate that part in a cell.", "known_error": "These weren't themselves checked against measurements. In 356 oxide cells both constants were a median 2% above those of a method in VASP, whose static constant erred by about 25% against measured oxides. That one was 1.6 to 1.8 times too high for five of nine films with much La or Zr, and only 0.4 to 0.6 of the four highest measured constants, those of Nb₂O₅, SrTa₂O₆, LaLuO₃ and a bismuth borate.", "electronic_dielectric_constant": 2.48, "static_dielectric_constant": 5.38, "mean_born_charges_e": {"Al": 2.87, "O": -1.74, "Si": 3.36, "Ti": 3.77}}, "run_times": ["r²SCAN+rVV10 relaxation, perturbation theory with a field and Allen–Feldman sums in our DFT code (100 atoms): 479 s on 16 vCPUs (AMD EPYC)."]}